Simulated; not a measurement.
{"formula": "SrMn6O11", "space_group": "Cmc2_1", "property": "lattice thermal conductivity", "of": {"temperature_K": 300}, "method": {"name": "the phonons' Boltzmann equation with three-phonon, four-phonon and isotope scattering but none by spins, and wave-like tunnelling between branches, on forces from r²SCAN+U", "program": "The DFT code, phono3py 4.13 and FourPhonon 1.3, with our own scripts for the force constants", "known_error": "In our test of r²SCAN near 300 K on 44 crystals that are bonded in three dimensions, it lay typically 13% above single crystals' measured values and 50% above polycrystals', and one in ten was off by a factor of 2. None of those was a metal or a magnet, or held hydrogen."}, "notes": ["The crystal is taken as perfectly ordered, and any mixing of its elements on one kind of site, as in a solid solution, would usually lower the conductivity, and greatly if their masses differ widely.", "The conductivity is a mean over directions, for the perfect lattice as it is at 0 K, whether or not that survives to this temperature.", "The force constants were fitted to the forces in 68 randomly displaced supercells, with Born charges found by perturbation theory with PBEsol+U, on the crystal as relaxed in that, with a U of 3.9 eV on Mn.", "The forces are those of the antiferromagnetic state that was calculated, at 0 K. Heat that the spins carry is left out, and so is their scattering of phonons. That scattering would lower the lattice's part, above all where the spins are disordered. In our test at 300 K, MnF₂, MnO and MnTe, and NiO and Fe₂O₃ with a U, came out at 0.7 to 1.4 times their measured conductivities, but Cr₂O₃ at 3.4 times.", "The strongest bonds set the cubic forces' share, which says little of a loosely held atom.", "The carriers' medians are weighted by the heat that each mode carries, and that of the free path needn't be the product of the other two. These medians follow whichever modes still carry the heat, so more scattering can raise them.", "Branches are counted from the lowest at each wavevector.", "The phonons' mesh has 126 wavevectors, and a listed mode's share of the heat is that of all its equivalent wavevectors together. The modes nearest Γ also stand for the longer waves that the mesh misses, so their shares, and those of the lowest frequencies, depend on the mesh.", "Tunnelling between branches is in the conductivity, and is left out of the shares of the heat and of the medians.", "An element's sites are numbered in the order in which the structure lists them.", "The heat capacity and the diffusivity too are the vibrations' alone.", "Wavevectors q are in the reciprocal axes of the conventional cell.", "The remaining notes are on the crystal's structure and ground state.", "In our tests on oxides, the gap in r²SCAN with a U missed measured ones by 0.5 eV on average, and was about as often too wide as too narrow.", "r²SCAN+U can choose the wrong magnetic order, or give one to a crystal that really has none.", "With a U, an order of the d orbitals can distort a crystal far more than it really does."], "caution": "The crystal's structure or ground state is in some doubt; see the notes after the results.", "values": {"conductivity_W_per_m_K": 3.8, "conductivity_by_axis_W_per_m_K": {"a": 5.0, "b": 3.0, "c": 3.5}, "isotopically_pure_conductivity_W_per_m_K": 3.8, "conductivity_in_100_nm_grains_W_per_m_K": 3.0, "conductivity_by_axis_within_one_100_nm_grain_W_per_m_K": {"a": 3.9, "b": 2.5, "c": 2.6}, "frequency_below_which_heat_is_carried_in_100_nm_grains_cm-1": {"50%": 82, "90%": 285}, "percent_of_heat_by_the_lowest_three_branches_in_100_nm_grains": 49, "lattice_thermal_diffusivity_mm2_per_s": 1.3, "isochoric_heat_capacity_MJ_per_m3_K": 2.97, "heat_carriers": {"median_free_path_nm": 21, "median_speed_km_per_s": 3.4, "median_lifetime_ps": 6.0, "percent_of_heat_capacity_that_carries_half_the_heat": 0.65}, "frequency_below_which_heat_is_carried_cm-1": {"50%": 71, "90%": 252}, "percent_of_heat_by_frequency_cm-1": {"0 to 50": 27, "50 to 100": 44, "100 to 150": 9, "150 to 200": 6, "200 to 250": 4, "250 to 300": 4, "300 to 350": 1, "350 to 400": 1, "over 400": 4}, "percent_of_heat_by_branch": {"1": 16, "2": 24, "3": 18, "4": 6, "5": 8, "6": 1, "7 to 108": 28}, "modes_that_carry_the_most_heat": [{"branch": 3, "at": "q = (1/7, 0, 0)", "equivalent_wavevectors": 2, "frequency_cm-1": 65, "speed_km_per_s": 7.2, "lifetime_ps": 15, "percent_of_heat": 6.9}, {"branch": 1, "at": "q = (0, 0, 1/3)", "equivalent_wavevectors": 2, "frequency_cm-1": 29, "speed_km_per_s": 3.4, "lifetime_ps": 41, "percent_of_heat": 4.4}, {"branch": 5, "at": "q = (1/7, 0, 1/3)", "equivalent_wavevectors": 4, "frequency_cm-1": 81, "speed_km_per_s": 5.8, "lifetime_ps": 7.3, "percent_of_heat": 4.0}, {"branch": 2, "at": "q = (1/7, 0, 0)", "equivalent_wavevectors": 2, "frequency_cm-1": 29, "speed_km_per_s": 3.6, "lifetime_ps": 34, "percent_of_heat": 3.8}, {"branch": 2, "at": "q = (0, 0, 1/3)", "equivalent_wavevectors": 2, "frequency_cm-1": 33, "speed_km_per_s": 3.7, "lifetime_ps": 25, "percent_of_heat": 3.3}, {"branch": 2, "at": "q = (0, 1/3, 0)", "equivalent_wavevectors": 2, "frequency_cm-1": 40, "speed_km_per_s": 3.7, "lifetime_ps": 17, "percent_of_heat": 2.8}, {"branch": 2, "at": "q = (1/7, 0, 1/3)", "equivalent_wavevectors": 4, "frequency_cm-1": 50, "speed_km_per_s": 4.0, "lifetime_ps": 10, "percent_of_heat": 2.7}, {"branch": 2, "at": "q = (1/7, 1/3, 1/3)", "equivalent_wavevectors": 8, "frequency_cm-1": 62, "speed_km_per_s": 3.5, "lifetime_ps": 6.8, "percent_of_heat": 2.6}], "heat_capacity_weighted_anharmonic_linewidth_percent_of_frequency": 1.7, "cubic_forces_at_classical_thermal_displacements_percent_of_harmonic": 14, "four_phonon_percent_of_heat_carrying_phonons_scattering": 6, "tunnelling_percent_of_conductivity": 17}, "structure": {"cell": {"a": 5.659, "b": 10.422, "c": 12.959}, "sites": [["Sr", "4a", 0, 0.1594, 0], ["Mn", "4a", 0, 0.0061, 0.2487], ["Mn", "4a", 0, 0.1677, 0.4934], ["Mn", "4a", 0, 0.4892, 0.5986], ["Mn", "4a", 0, 0.4976, 0.3934], ["Mn", "8b", 0.2489, 0.2431, 0.7481], ["O", "4a", 0, 0.1757, 0.6662], ["O", "4a", 0, 0.1875, 0.3312], ["O", "4a", 0, 0.3086, 0.8312], ["O", "4a", 0, 0.3261, 0.1642], ["O", "4a", 0, 0.3477, 0.5073], ["O", "8b", 0.2224, 0.4448, 0.9995], ["O", "8b", 0.239, 0.0864, 0.8251], ["O", "8b", 0.2402, 0.0961, 0.1724]], "relaxed_in": "r²SCAN+U (U = 1.7 eV on Mn)", "starting_structure": "a guess, made by putting other elements into another crystal's structure, and relaxing or resizing it with learned potentials"}, "ground_state": {"method": "r²SCAN+U", "program": "dft", "energy_above_hull_meV_per_atom": 21, "magnetic_order": "antiferromagnetic", "kind_of_order_is_decided_in_this_method": false}, "notes_on_the_results": {"notes": ["The conductivity would be 6% higher without four-phonon scattering, and unchanged in the relaxation-time approximation.", "Our own correction for the longest sound waves, which phono3py's mesh samples poorly, gives 15% of the conductivity.", "The grains' walls are taken to scatter every phonon. The conductivity in grains includes 0.64 W/(m K) of tunnelling, which was calculated again with the walls' scattering added to the modes' widths. The values by axis within one grain include tunnelling.", "Tunnelling isn't calculated again for the mean values without four-phonon scattering and with one isotope of each element, but is held at 0.63 W/(m K).", "By the fitted force constants, the lowest optical mode at Γ is 75 cm⁻¹, moving the atoms mostly along a, with 62% of its kinetic energy on Mn (35% on Mn5 and 14% on Mn1) and 35% on O; and the lowest mode of the waves that double the cell, at q = (0, 0, 1/2), is 43 cm⁻¹, moving the atoms mostly along a, with 55% of its kinetic energy on Mn (20% on Mn5), 29% on O and 16% on Sr. A mode can be low because its atoms are heavy, so these shares needn't show which atom is held most loosely.", "A separate calculation of its harmonic spectrum, by frozen waves, found no imaginary mode at its own wavevectors.", "The remaining notes are on the crystal's structure and ground state.", "The crystal's relaxation began in space group Cmcm with 36 atoms in the primitive cell, and didn't keep that symmetry.", "The magnetic order is undecided, since the runs disagree on how the lowest states rank.", "Against the structure on which the magnetic orders were first compared, the lowest one's relaxation shifts atoms by up to 0.12 Å."]}, "run_times": {"this_property": ["Drawing of randomly displaced supercells: 4 s on 4 vCPUs (Intel Xeon).", "r²SCAN+U single point, 74 runs (spin-polarised): from 40 s (144 atoms, 3 k-points) to 7.2 min (180 atoms, 2×2×2 k-mesh) on 16 vCPUs, summing to 2.8 h.", "PBEsol+U single point, 8 runs (36 atoms, spin-polarised): from 10 s to 88 s (both of those: 32 k-points) on 16 vCPUs, summing to 5.6 min.", "PBEsol+U search for the lowest filling of the orbitals (36 atoms, 12 k-points, spin-polarised, light settings): 48 s on 4 vCPUs (AMD EPYC).", "PBEsol+U relaxation (36 atoms, 75 k-points, spin-polarised, 7 steps): 44 s on 16 vCPUs (AMD EPYC).", "PBEsol+U single point with band energies, 2 runs (36 atoms, 147 k-points, spin-polarised): 45 s (bands at 23 k-points) and 74 s (bands at 113 k-points) on 16 vCPUs (AMD EPYC).", "PBEsol+U DFPT permittivity and Born charges with their ground state (36 atoms, 147 k-points, further k-points of its own for the field's response, spin-polarised): 11 min on 16 vCPUs (Intel Xeon).", "phono3py and FourPhonon, phonon Boltzmann transport with three-phonon scattering and randomly sampled four-phonon processes, after a fit of force constants to given forces (36 atoms, 126 three-phonon q-points): 19 min on 16 vCPUs (AMD EPYC).", "Together these used 55 vCPU-hours."]}}